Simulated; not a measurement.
{"formula": "La6Ga5Al", "space_group": "Immm", "property": "orbital make-up of the electronic states", "method": {"name": "r²SCAN, with Löwdin's projections of the states", "program": "our DFT code", "known_error": "In our tests on 61 crystals, our DFT code and VASP agreed within 0.05 eV on a centre and 1 point on a share nine times in ten, but another choice of orbitals often changes a share by 10 to 60% of itself, and typically moves a centre by 0.1 eV, or by 0.3 for an early metal's d and 0.7 for a metal's p."}, "notes": ["Our DFT code projects the states on free atoms' orbitals, made orthogonal by Löwdin's method, and our own script averages over energy, so counts and shares are approximate.", "A shell's centre is the mean energy of the middle 80% of its filled states, over all its element's atoms, and its marks are the means around their 10% and 90% points. Its count includes its share of the bonds, so a formally empty shell has one too.", "Energies are from the Fermi level, and states are counted down to −12 eV, or −17 for La 5d, Ga 4s, Ga 4p and Al 3p. A shell may have gaps between its marks, so its centre is a mean and needn't be a level. Weight in a distant band can pull a mark far out, and the centre too.", "Densities of states are of both spins, and are converged to about 5%, except beside narrow peaks and in dips. Those at the Fermi level are averaged over about 0.1 eV, so beside a steep edge they take in its tail.", "The rest of the states lies in shells that aren't named, such as most elements' outer s, or in no orbital, as between the atoms. Most metals' empty p shells aren't projected on, so their neighbours' counts and shares take in part of that weight.", "The d shell of La is wide enough to take in part of the neighbours' states, so its weight in the filled states and at the Fermi level can be too high.", "The f shell of La is empty in the free atom, so its count is mixed in from other states, and its weight in the filled states and at the Fermi level depends much on the projection."], "structure": {"cell": {"a": 5.351, "b": 7.544, "c": 16.059}, "sites": [["La", "4g", 0, 0.246, 0], ["La", "8l", 0, 0.2519, 0.3319], ["Ga", "2b", 0, 0.5, 0.5], ["Ga", "4i", 0, 0, 0.1673], ["Ga", "4j", 0.5, 0, 0.3365], ["Al", "2c", 0.5, 0.5, 0]], "relaxed_in": "r²SCAN", "starting_structure": "a calculated one from the Alexandria database"}, "values": {"filled_shells": {"La 5d": {"electrons_per_atom": 2.2, "centre_eV": -1.89, "lower_mark_eV": -5.7, "upper_mark_eV": -0.3}, "La 4f": {"electrons_per_atom": 0.2, "centre_eV": -0.98, "lower_mark_eV": -3.5, "upper_mark_eV": -0.2}, "Ga 4s": {"electrons_per_atom": 1.2, "centre_eV": -5.87, "lower_mark_eV": -6.6, "upper_mark_eV": -4.2}, "Ga 4p": {"electrons_per_atom": 1.9, "centre_eV": -1.41, "lower_mark_eV": -3.3, "upper_mark_eV": -0.4}, "Al 3p": {"electrons_per_atom": 1.9, "centre_eV": -1.42, "lower_mark_eV": -3.5, "upper_mark_eV": -0.3}}, "states_at_the_fermi_level_per_eV_per_atom": 0.4, "mean_states_per_eV_per_atom_in_ranges_from_the_fermi_level": {"−1.5 to 0 eV": 0.76, "−0.3 to 0 eV": 0.71, "0 to 0.3 eV": 0.3, "0 to 1.5 eV": 1.06}, "shares_at_the_fermi_level_percent": {"La 5d": 59, "Ga 4p": 22, "La 4f": 7, "Al 3p": 5, "Ga 4s": 3, "the rest": 4}, "states_at_the_fermi_level_per_eV_per_atom_of_its_element": {"La 5d": 0.47, "La 4f": 0.06, "Ga 4s": 0.032, "Ga 4p": 0.22, "Al 3p": 0.22}}, "ground_state": {"method": "r²SCAN", "program": "our DFT code", "energy_above_hull_meV_per_atom": 74, "magnetic_order": "none"}, "notes_on_the_results": {"notes": ["Within 1.5 eV of the Fermi level the density of states, per eV and atom and averaged over about 0.1 eV, is highest (2.12) at +1.00 eV. Within 1.5 eV of the Fermi level it is lowest (0.28) at +0.25 eV."]}, "run_times": {"this_property": ["Our DFT code, r²SCAN single point with density of states (12 atoms, 7×7×7 k-mesh, 13×13×13 k-mesh for the density of states): 80 s on 16 vCPUs (AMD EPYC)."]}}